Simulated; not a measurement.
{"material": "NbSn₂ on ZnO(0001)", "family": "contacts to zinc oxide and gallium oxide", "design": {"semiconductor": "ZnO", "face": "(0001)", "contact": "NbSn2"}, "name": "NbSn₂ on ZnO(0001)", "semiconductor": "ZnO", "semiconductor_face": "(0001)", "contact": "NbSn2", "contact_structure": "relaxed from COD 1528219", "contact_space_group": "Fddd", "spin": "none, so any magnetic order is left out", "terminating_element": null, "segregated_element": null, "method": "Periodic cells of alternating semiconductor and contact, each with two interfaces and its own orientation of the contact, which takes the strain. The learned potential PET-MAD chose each cell's endings and arrangement. Our DFT code then relaxed all but the semiconductor's middle in r²SCAN (PAW, 480 eV). A barrier joins r²SCAN's Fermi level to the bulk's HSE06 band edges through the electrostatic potential in that middle, with spin–orbit coupling in the valence edge. It is the named face's, and the interface energy is the mean of that face's and the opposite one's. The interface energy is against the bulk semiconductor and the strained contact, whose strain energy is the learned potential's, at the chemical potentials given, which are in the middle of any range that is left free, and against the pure element for any added atoms. That with no reservoir has each cell at the potentials that favour it least, of those that the two crystals allow. A relaxation has settled once its forces are under 0.12 eV/Å and the next step promises under 0.03 eV, or once they are under 0.35 eV/Å and two steps have gained under 0.03 eV.", "check_against_measurements": {"summary": "This method failed its comparison with measurements on such contacts. Against published electron barriers of 28 contacts on ZnO and β-Ga₂O₃, it was 0.57 eV off (root mean square), and 0.28 eV too low on average. The difference between two contacts was 0.75 eV off, which is worse than the 0.25 eV of predicting none, as it makes barriers vary with the metal far more than measured ones do. Compounds and interface energies are unchecked. That comparison came before the search was made to favour stoichiometric faces, and a rerun of most of its cases was still worse than predicting none. The calculated gaps of ZnO and β-Ga₂O₃ are only 2.50 and 4.19 eV, against a measured 3.35 (as quoted in Allen's thesis, University of Canterbury, 2008) and 4.88 (as quoted by Mock et al., Physical Review B 96, 245205, 2017), so hole barriers are probably too low. So these values are this method's, and aren't known to be a real contact's.", "properties": {}}, "notes": ["on this polar face the barrier is rough, as the potential's slope in the semiconductor's middle is followed in a straight line to the face", "every interface is clean and at 0 K; the search lets the outer 3 to 4 Å of each crystal mix, which for a reactive metal can take up most or all of the contact, as that may be only 11 Å thick", "the search is short and can miss the lowest arrangement, and the barriers have no image lowering or band bending", "the k-mesh is shifted to leave out the zone's centre, so states at a band's very edge aren't sampled; a negative barrier means that the Fermi level lies in the band, and its size is rough", "VASP supplied the band edges' small steps from the k-mesh to the true extrema, and the spin–orbit shift", "in choosing the cells, any more or less O than a stoichiometric face has was priced at whichever end of the semiconductor's range of chemical potentials favours it least", "the search could add or remove outer atoms, so the element that meets the contact needn't be the one that usually ends this face"], "caution": "Some of these results are doubtful; see the notes after them.", "electron_barrier_eV": -0.62, "hole_barrier_eV": 3.12, "hse06_band_gap_eV": 2.5, "interface_energy_J_per_m2": -0.19, "interface_energy_with_no_reservoir_J_per_m2": 0.86, "values_are": "means over the cells", "cells_without_a_result": 0, "barrier_standard_error_eV": 0.27, "barrier_standard_error_is": "from the 0.27 eV by which such a contact's cells usually scatter", "chemical_potentials_against_the_elements_eV": {"Zn": -1.64, "O": -1.64, "Nb": -0.3, "Sn": -0.15}, "cells": [{"contact_face": "(001)", "contact_strains_percent": [-1.6, -1.7], "area_angstrom2": 27.3, "formula": "Nb9O26Sn16Zn24", "electron_barrier_eV": -0.62, "hole_barrier_eV": 3.12, "interface_energy_J_per_m2": -0.19, "rough_electron_barrier_at_the_opposite_face_eV": 0.38, "k_mesh": [6, 6, 1], "largest_force_eV_per_angstrom": 0.074, "relaxation_settled": true, "thickest_mixed_layer_angstrom": 0.0, "contact_atoms": 25, "contact_atoms_over_3.6_angstrom_from_the_semiconductors": 19, "structure_from_the_learned_potential": {"lattice_angstrom": [[0.0, 5.61, 0.0], [-4.858, -2.805, 0.0], [-0.013, -0.681, 41.648]], "species": ["Sn", "Nb", "Nb", "Sn", "Sn", "Sn", "O", "O", "O", "Zn", "Zn", "Zn", "O", "O", "O", "Zn", "Zn", "Zn", "O", "O", "O", "Zn", "Zn", "Zn", "O", "O", "O", "Zn", "Zn", "Zn", "O", "O", "O", "Zn", "Zn", "Zn", "O", "O", "O", "Zn", "Zn", "Zn", "O", "O", "O", "Zn", "Zn", "Zn", "Zn", "Zn", "O", "O", "O", "Zn", "Nb", "O", "O", "Sn", "Nb", "Nb", "Sn", "Sn", "Sn", "Sn", "Nb", "Nb", "Sn", "Sn", "Sn", "Sn", "Nb", "Nb", "Sn", "Sn", "Sn"], "cartesian_positions_angstrom": [[-2.426, 1.399, -16.172], [-2.43, 4.202, -15.192], [0.002, 2.802, -15.155], [-0.001, -0.003, -14.687], [-1.719, 2.612, -12.87], [-3.139, 0.167, -12.864], [-3.253, -0.022, -10.775], [-1.607, 2.83, -10.778], [-4.852, 2.803, -10.762], [-1.554, 4.714, -10.12], [-3.297, 1.906, -10.112], [-0.005, 1.794, -10.117], [-3.229, 1.866, -8.155], [-0.0, 1.878, -8.153], [-1.625, 4.673, -8.156], [-4.858, 2.804, -7.513], [-1.618, 2.807, -7.505], [-3.239, -0.002, -7.506], [-3.239, 0.001, -5.54], [0.0, 0.001, -5.546], [-1.62, 2.807, -5.539], [-0.0, 1.869, -4.901], [-1.619, 4.676, -4.901], [-3.24, 1.871, -4.901], [0.0, 1.87, -2.929], [-1.619, 4.675, -2.929], [-3.239, 1.87, -2.929], [-3.239, 0.0, -2.296], [0.0, 0.0, -2.296], [-1.619, 2.805, -2.296], [-3.239, 0.0, -0.316], [0.0, 0.0, -0.316], [-1.619, 2.805, -0.316], [0.0, 1.87, 0.316], [-1.619, 4.675, 0.316], [-3.239, 1.87, 0.316], [0.0, 1.87, 2.296], [-1.619, 4.675, 2.296], [-3.239, 1.87, 2.296], [-3.239, 0.0, 2.929], [0.0, 0.0, 2.929], [-1.619, 2.805, 2.929], [-3.257, -0.016, 4.93], [-0.001, 0.029, 4.919], [-1.604, 2.79, 4.93], [-0.002, 1.87, 5.594], [-1.609, 4.672, 5.469], [-3.253, 1.867, 5.469], [-3.147, 0.029, 8.075], [-1.72, 2.837, 8.08], [-3.274, 1.858, 7.448], [-1.589, 4.663, 7.448], [-4.862, -0.917, 7.686], [-4.862, 2.751, 8.245], [-4.857, -0.81, 10.474], [-1.967, 2.192, 10.042], [-2.891, -0.624, 10.033], [-4.856, 2.062, 10.799], [-2.422, 0.714, 11.643], [-2.443, 3.523, 11.685], [-4.859, -0.636, 13.159], [-3.256, 2.099, 14.196], [-1.624, -0.662, 14.202], [-4.865, -0.692, 16.032], [-4.869, 2.116, 16.673], [-2.44, 0.715, 16.749], [-2.441, 3.518, 17.608], [-4.051, 0.733, 19.155], [-0.831, 0.703, 19.155], [-2.442, 3.524, 20.711], [-4.871, -0.683, 21.536], [-4.869, 2.12, 21.622], [-2.441, 0.717, 22.446], [-0.847, 3.506, 23.99], [-4.037, -2.07, 23.992]]}, "structure_relaxed_in_r2scan": {"lattice_angstrom": [[0.0, 5.61, 0.0], [-4.858, -2.805, 0.0], [-0.013, -0.678, 41.587]], "species": ["Sn", "Nb", "Nb", "Sn", "Sn", "Sn", "O", "O", "O", "Zn", "Zn", "Zn", "O", "O", "O", "Zn", "Zn", "Zn", "O", "O", "O", "Zn", "Zn", "Zn", "O", "O", "O", "Zn", "Zn", "Zn", "O", "O", "O", "Zn", "Zn", "Zn", "O", "O", "O", "Zn", "Zn", "Zn", "O", "O", "O", "Zn", "Zn", "Zn", "Zn", "Zn", "O", "O", "O", "Zn", "Nb", "O", "O", "Sn", "Nb", "Nb", "Sn", "Sn", "Sn", "Sn", "Nb", "Nb", "Sn", "Sn", "Sn", "Sn", "Nb", "Nb", "Sn", "Sn", "Sn"], "cartesian_positions_angstrom": [[-2.428, 1.401, -16.134], [-2.427, 4.206, -15.152], [0.001, 2.803, -15.106], [0.002, -0.002, -14.496], [-1.727, 2.614, -12.872], [-3.133, 0.189, -12.872], [-3.258, -0.027, -10.766], [-1.603, 2.834, -10.766], [-4.851, 2.802, -10.731], [-1.565, 4.715, -10.124], [-3.283, 1.897, -10.123], [-0.006, 1.802, -10.12], [-3.228, 1.864, -8.15], [-0.002, 1.878, -8.142], [-1.627, 4.672, -8.145], [-4.856, 2.803, -7.528], [-1.619, 2.807, -7.51], [-3.24, -0.001, -7.511], [-3.239, 0.0, -5.533], [0.001, -0.001, -5.545], [-1.62, 2.805, -5.533], [-0.0, 1.867, -4.91], [-1.617, 4.676, -4.91], [-3.24, 1.871, -4.909], [0.0, 1.87, -2.929], [-1.619, 4.675, -2.929], [-3.239, 1.87, -2.929], [-3.239, 0.0, -2.296], [0.0, 0.0, -2.296], [-1.619, 2.805, -2.296], [-3.239, 0.0, -0.316], [0.0, 0.0, -0.316], [-1.619, 2.805, -0.316], [0.0, 1.87, 0.316], [-1.619, 4.675, 0.316], [-3.239, 1.87, 0.316], [0.0, 1.87, 2.296], [-1.619, 4.675, 2.296], [-3.239, 1.87, 2.296], [-3.239, 0.0, 2.929], [0.0, 0.0, 2.929], [-1.619, 2.805, 2.929], [-3.26, -0.018, 4.92], [-0.001, 0.032, 4.912], [-1.602, 2.787, 4.92], [-0.002, 1.87, 5.613], [-1.61, 4.672, 5.479], [-3.251, 1.868, 5.481], [-3.139, 0.036, 8.1], [-1.726, 2.842, 8.105], [-3.271, 1.858, 7.453], [-1.592, 4.662, 7.45], [-4.862, -0.913, 7.675], [-4.862, 2.748, 8.256], [-4.857, -0.834, 10.43], [-1.965, 2.185, 10.068], [-2.894, -0.639, 10.057], [-4.865, 2.028, 10.829], [-2.401, 0.719, 11.667], [-2.47, 3.527, 11.689], [-4.879, -0.718, 13.142], [-3.273, 2.113, 14.156], [-1.604, -0.659, 14.154], [-4.871, -0.666, 15.979], [-4.872, 2.136, 16.637], [-2.441, 0.734, 16.751], [-2.44, 3.538, 17.515], [-4.048, 0.727, 19.126], [-0.837, 0.734, 19.128], [-2.44, 3.532, 20.765], [-4.869, -0.675, 21.502], [-4.869, 2.13, 21.589], [-2.44, 0.726, 22.456], [-0.829, 3.527, 23.989], [-4.053, -2.079, 23.99]]}}], "notes_on_the_results": {"notes": ["at electron barriers under 0.37 eV the Fermi level is inside r²SCAN's own conduction band, whose electrons may hold the barrier up", "a negative interface energy may mean that the two crystals gain by reacting, or may come from where a free chemical potential was put in its range. The barrier is that of the arrangements found, and another search could give a different one", "the search could add or remove atoms at the chemical potentials given, as if from a reservoir, and the interface energy includes what that gained; had the two crystals been their only source, with pure elements left over, the same cells would give 0.86 J/m², or less if those elements reacted in turn"]}, "run_times": ["structure search with the learned potential PET-MAD (75 atoms): 457 s on 16 vCPUs (AMD EPYC).", "r²SCAN relaxation in our DFT code (75 atoms): 112 s on 16 vCPUs (AMD EPYC).", "r²SCAN single point in our DFT code (75 atoms): 406 s on 16 vCPUs (Intel Xeon)."]}